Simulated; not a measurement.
{"molecule": "Cr(CO)3", "what": "How tricarbonylchromium ionises, takes up an electron and breaks into ions, in the gas", "formula": "C3CrO3", "ligands": {"CO": "carbonyl"}, "about": "Each species is calculated as one molecule in vacuum, in its lowest form found. Molecules are chosen to fill series, and some have never been made.", "series": ["The ions of M(CO)3, in the gas", "The ions of Cr(CO)ₙ, in the gas", "Ions by the loss of CO from M(CO)3, in the gas", "Ions by the loss of CO from Cr(CO)ₙ, in the gas"], "method": {"program": "PySCF 2.15.1, with density fitting. Our own code converges most of its orbitals, by direct minimisation, moves the atoms, and does some of its sums in a faster order.", "structures": "Relaxed in ωB97X-D3(BJ) and def2-TZVP (def2-SVP on C and H past 12 atoms), with core potentials beyond Kr, and with diffuse s and p functions for an anion. Differences of its forces gave the harmonic vibrations. Hirshfeld's charges and spins rest on spherical, spin-restricted Hartree–Fock atoms in their ground configurations, with fractional fillings.", "search": "A neutral's shapes, conformers and spins were searched with the learned potential OrbMol-v2, and then with DFT. Each ion was relaxed in its likely spins, first in def2-SVP, from the neutral's structure, from forms that the potential proposed and, with up to 8 atoms, from stretched and bent ones. It's the lowest form that any start reached, even if its bonds changed. Other isomers weren't searched for, and may lie lower.", "energies": "Differences of single points on those structures, with all electrons and scalar relativity (X2C), in x2c-TZVPPall with diffuse s, p and d functions (on H, x2c-TZVPall with a diffuse s). Each electronic state is the lowest found in ωB97X-D3(BJ), and the other methods start from it. Open shells are unrestricted, and so is a singlet where that was found to lower it. The main method is ωB97M-V, whose VV10 term is added after convergence, and B2GP-PLYP is a double hybrid. Each species has the spin that is lowest in ωB97M-V, unless all three other functionals put another lower. PBE0, and r²SCAN more so, tend to spread a hole or an extra electron too widely, which makes such ions too stable. An anion counts only if it holds its electron, in ωB97M-V and at its own structure, since the energy of one that doesn't depends on the basis.", "CCSD(T)": "On BHandHLYP's determinant of the same state, in x2c-QZVPPall with diffuse s to f functions (on H, x2c-TZVPPall with diffuse s and p). The empty orbitals are cut to the natural ones with fillings over about 10⁻⁴, and MP2 adds the rest. The valence is correlated, with the outer core of groups 1 to 12 and the filled d shell of groups 13 and 14. It isn't extrapolated to a complete basis.", "shared_terms": "Every method's value includes the same spin–orbit shift, from two-component X2C with Boettger's screening, in a split-valence basis, with 30% exact and 70% non-collinear Slater exchange, whose spin part is scaled where a transition metal's spin would otherwise change. In tests that scaling itself lowered a state by up to 0.14 eV (2% of an ionisation energy), and which states had it isn't recorded. The shift can also miss much of a degenerate level's lowering, which matters most in small radicals of heavy metals. Adiabatic values and thresholds are for 0 K, with the same unscaled zero-point energies. Vertical ones have none. An affinity is positive where the anion lies below the neutral.", "neutrals_whose_search_was_refined_in_PBE0-D3(BJ)_in_dft": ["Cr(CO)3", "Cr(CO)2", "CO"]}, "checks_against_measurements": ["On 24 measured vertical ionisation energies of transition metals' compounds (d⁰ and d¹⁰ halides and oxides, metallocenes and two carbonyls), ωB97M-V is off by a mean of 0.22 eV (2.3%), which passes the limit of 5% that was set beforehand, as do its trends. Its mean signed error is -0.7%, and its largest is 0.64 eV. Its differences between related molecules are 32% off, and 27 of the 30 that are clearly not zero have the right sign. The other methods' mean errors are PBE0-D3(BJ) 3.5% on 24, r²SCAN-D4 4.2% on 24, B2GP-PLYP-D3(BJ) 4.2% on 24, CCSD(T) 1.6% on 16.", "On 23 measured adiabatic ionisation energies of transition metals' compounds (small oxides, carbonyls, Cp compounds and three monofluorides), ωB97M-V is off by a mean of 0.22 eV (2.9%), which passes the limit of 5% that was set beforehand, as do its trends. Its mean signed error is -1.8%, and its largest is 0.68 eV. Its differences between related molecules are 16% off, and 37 of the 38 that are clearly not zero have the right sign. The other methods' mean errors are PBE0-D3(BJ) 2.4% on 23, r²SCAN-D4 2.7% on 23, B2GP-PLYP-D3(BJ) 7.1% on 23, CCSD(T) 1.7% on 14.", "On 36 measured adiabatic electron affinities of transition metals' compounds (mostly oxides and carbonyls, with only two halides), ωB97M-V is off by a mean of 0.20 eV (9.8%), which passes the limit of 12% that was set beforehand, as do its trends. Its mean signed error is -5.6%, and its largest is 0.82 eV. Its differences between related molecules are 32% off, and 71 of the 72 that are clearly not zero have the right sign. The other methods' mean errors are PBE0-D3(BJ) 9.5% on 36, r²SCAN-D4 10.7% on 36, B2GP-PLYP-D3(BJ) 18.5% on 36, CCSD(T) 4.9% on 30.", "On 14 measured vertical detachment energies (two thirds of them of metal halides' closed-shell anions), ωB97M-V is off by a mean of 0.13 eV (2.7%), but that is too few to judge. It gave no value for 1 more. Its mean signed error is -2.0%, and its largest is 0.22 eV. Its differences between related molecules are 17% off, and 5 of the 5 that are clearly not zero have the right sign. The other methods' mean errors are PBE0-D3(BJ) 11.1% on 14, r²SCAN-D4 15.0% on 14, B2GP-PLYP-D3(BJ) 5.4% on 14, CCSD(T) 1.2% on 14.", "On 16 measured thresholds of dissociative ionisation (of halomethanes, three hydrides and three carbonyls), ωB97M-V is off by a mean of 0.25 eV (2.1%), which passes the limit of 3% that was set beforehand, as do its trends. It had no case like this one, so this counts as unchecked.", "Vertical affinities and the other thresholds have no check of their own."], "check_of_the_search": "120 of these molecules, of up to 25 atoms, were drawn at random and calculated again from other starts, with twice the search. Of 63 main-group ones, 59 kept their ionisation energies and adiabatic affinity within 0.05 eV (about 0.5% of an ionisation energy), and in 1 a value changed by over 0.2 eV or only one search found the ion. Of 57 with a transition metal, 54 kept their ionisation energies and adiabatic affinity within 0.05 eV (about 0.5% of an ionisation energy), and in none a value changed by over 0.2 eV or only one search found the ion.", "check_in_a_second_code": "Psi4 1.11 repeated ωB97M-V's single points for 56 small molecules drawn at random, from its own first guess and with no search for the electronic state. Of 99 adiabatic ionisation energies and affinities, 88 agree within 0.02 eV (about 0.2% of an ionisation energy, or 1% of an affinity), and 9 differ by over 0.1 eV. In 8 of those Psi4's total energies are the higher, as they would be if it stopped in a higher state. The median difference is 0.3 meV. ", "doubts": ["Some of these results are doubtful; see the notes after them."], "ionisation": {"vertical_ionisation_energy": {"eV": {"ωB97M-V": 6.44, "PBE0-D3(BJ)": 6.78, "r²SCAN-D4": 7.07, "B2GP-PLYP-D3(BJ)": 6.4, "CCSD(T)": 6.49}, "agreement": "They agree on its sign, and span 0.67 eV (10% of ωB97M-V's).", "of_which_eV": {"spin–orbit": 0.0}}, "adiabatic_ionisation_energy": {"eV": {"ωB97M-V": 5.7, "PBE0-D3(BJ)": 6.19, "r²SCAN-D4": 6.64, "B2GP-PLYP-D3(BJ)": 5.77, "CCSD(T)": 5.91}, "agreement": "They agree on its sign, and span 0.94 eV (16% of ωB97M-V's).", "of_which_eV": {"zero-point": -0.02, "spin–orbit": 0.0}}, "the_ion's_relaxation_from_the_neutral's_structure_in_ωB97M-V_eV": -0.71, "the_orbital_that_is_emptied_in_ωB97M-V": {"percent_on": {"Cr 3d": 49, "C 2p": 28, "O 2p": 20}, "rms_radius_Å": 1.9, "without_that_electron_it_is_a": "sextet"}}, "attachment": {"vertical_electron_affinity": {"eV": {"ωB97M-V": 1.0, "PBE0-D3(BJ)": 1.24, "r²SCAN-D4": 1.42, "B2GP-PLYP-D3(BJ)": 1.02, "CCSD(T)": 1.14}, "agreement": "They agree on its sign, and span 0.42 eV (42% of ωB97M-V's).", "of_which_eV": {"spin–orbit": 0.0}}, "adiabatic_electron_affinity": {"eV": {"ωB97M-V": 1.11, "PBE0-D3(BJ)": 1.39, "r²SCAN-D4": 1.62, "B2GP-PLYP-D3(BJ)": 1.26, "CCSD(T)": 1.33}, "agreement": "They agree on its sign, and span 0.51 eV (46% of ωB97M-V's).", "of_which_eV": {"zero-point": 0.0, "spin–orbit": 0.0}}, "anion's_vertical_detachment_energy": {"eV": {"ωB97M-V": 1.26, "PBE0-D3(BJ)": 1.49, "r²SCAN-D4": 1.65, "B2GP-PLYP-D3(BJ)": 1.28, "CCSD(T)": 1.37}, "agreement": "They agree on its sign, and span 0.39 eV (31% of ωB97M-V's).", "of_which_eV": {"spin–orbit": 0.0}}, "the_ion's_relaxation_from_the_neutral's_structure_in_ωB97M-V_eV": -0.11, "the_extra_electron's_orbital_in_the_relaxed_anion_in_ωB97M-V": {"percent_on": {"C 2p": 62, "O 2p": 20, "beyond the free atoms' filled and partly filled shells": 18}, "rms_radius_Å": 2.4, "without_that_electron_it_is_a": "quintet"}}, "breaking": {"a_threshold_is": "The least energy that an electron has to bring, for two parts at rest in their lowest forms. An ion can appear later than that, since no barrier or rate of breaking is calculated, and attachment happens only at the molecule's resonances, which aren't calculated either. A negative threshold means that the step gives out energy. To break a bond into neutrals or an ion pair, an electron usually has to excite the molecule first, which can take several eV more than the energy given. Only the breaks that are listed were calculated, and another, such as one within a ligand or the loss of H2 or HX, may need less.", "breaks": [{"parts": [{"species": "Cr(CO)2", "name": "dicarbonylchromium", "spins": {"Cr(CO)2": "quintet", "Cr(CO)2⁺": "sextet", "Cr(CO)2⁻": "quartet"}, "in_ωB97M-V_eV": {"adiabatic ionisation energy": 5.27, "adiabatic electron affinity": 0.82}}, {"species": "CO", "name": "carbon monoxide", "spins": {"CO": "singlet", "CO⁺": "doublet"}, "in_ωB97M-V_eV": {"adiabatic ionisation energy": 14.21}, "notes": ["No form of CO⁻ was found that holds its electron and lies less than 1 eV above CO, in ωB97X-D3(BJ) and without zero-point energy."]}], "thresholds": [{"bond dissociation energy at 0 K": "Cr(CO)3 → Cr(CO)2 + CO", "eV": {"ωB97M-V": 1.16, "PBE0-D3(BJ)": 1.28, "r²SCAN-D4": 1.43, "B2GP-PLYP-D3(BJ)": 1.35, "CCSD(T)": 1.36}, "agreement": "They agree on its sign, and span 0.27 eV (23% of ωB97M-V's).", "of_which_eV": {"zero-point": -0.08, "spin–orbit": -0.01}}, {"dissociative ionisation": "e⁻ + Cr(CO)3 → Cr(CO)2⁺ + CO + 2 e⁻", "eV": {"ωB97M-V": 6.43, "PBE0-D3(BJ)": 7.02, "r²SCAN-D4": 7.62, "B2GP-PLYP-D3(BJ)": 6.53, "CCSD(T)": 6.66}, "agreement": "They agree on its sign, and span 1.19 eV (19% of ωB97M-V's).", "of_which_eV": {"zero-point": -0.08, "spin–orbit": 0.0}, "dissociation_energy_of_Cr(CO)3⁺_into_these_in_ωB97M-V_eV": 0.73}, {"dissociative ionisation": "e⁻ + Cr(CO)3 → Cr(CO)2 + CO⁺ + 2 e⁻", "eV": {"ωB97M-V": 15.37, "PBE0-D3(BJ)": 15.26, "r²SCAN-D4": 15.26, "B2GP-PLYP-D3(BJ)": 15.38, "CCSD(T)": 15.36}, "agreement": "They agree on its sign, and span 0.12 eV (1% of ωB97M-V's).", "of_which_eV": {"zero-point": -0.07, "spin–orbit": -0.01}, "dissociation_energy_of_Cr(CO)3⁺_into_these_in_ωB97M-V_eV": 9.67}, {"dissociative attachment": "e⁻ + Cr(CO)3 → Cr(CO)2⁻ + CO", "eV": {"ωB97M-V": 0.34, "PBE0-D3(BJ)": 0.51, "r²SCAN-D4": 0.65, "B2GP-PLYP-D3(BJ)": 0.62, "CCSD(T)": 0.59}, "agreement": "They agree on its sign, and span 0.31 eV (91% of ωB97M-V's).", "of_which_eV": {"zero-point": -0.1, "spin–orbit": 0.0}, "dissociation_energy_of_Cr(CO)3⁻_into_these_in_ωB97M-V_eV": 1.46}, {"ion pair": "e⁻ + Cr(CO)3 → Cr(CO)2⁻ + CO⁺ + e⁻", "eV": {"ωB97M-V": 14.56, "PBE0-D3(BJ)": 14.49, "r²SCAN-D4": 14.49, "B2GP-PLYP-D3(BJ)": 14.65, "CCSD(T)": 14.58}, "agreement": "They agree on its sign, and span 0.16 eV (1% of ωB97M-V's).", "of_which_eV": {"zero-point": -0.09, "spin–orbit": 0.0}}]}], "notes": ["In ωB97M-V the lowest dissociative ionisation here is e⁻ + Cr(CO)3 → Cr(CO)2⁺ + CO + 2 e⁻, at 6.43 eV. It's the lowest in the other methods too."]}, "structures": [{"species": "Cr(CO)3", "spin": "quintet", "⟨S²⟩_in_ωB97M-V": 6.11, "spins_relaxed": ["singlet", "triplet", "quintet"], "electronic_energies_of_other_low_spins_over_this_one_eV": {"singlet": {"ωB97M-V": 0.16, "PBE0-D3(BJ)": 0.2, "r²SCAN-D4": -0.17, "B2GP-PLYP-D3(BJ)": -1.17}, "triplet": {"ωB97M-V": 0.47, "PBE0-D3(BJ)": 0.37, "r²SCAN-D4": 0.22, "B2GP-PLYP-D3(BJ)": 0.35}}, "in_ωB97X-D3(BJ)": {"parts": [{"part": "Cr", "count": 1, "Hirshfeld_charge_e": 0.28, "Hirshfeld_spin": 3.55}, {"part": "CO", "count": 2, "distances_Å": {"Cr–C": 1.989}, "Hirshfeld_charge_e": -0.07, "Hirshfeld_spin": 0.24}, {"part": "CO", "count": 1, "distances_Å": {"Cr–C": 1.959}, "Hirshfeld_charge_e": -0.14, "Hirshfeld_spin": -0.03}], "angles_degrees": {"C–Cr–C": [102, 155]}, "zero_point_energy_eV": 0.604, "harmonic_wavenumbers_cm⁻¹": "44 56 67 247 272 332 339 340 387 417 463 492 2046 2084 2164", "atoms_Å": "Cr 0.000 0.000 0.000; C 1.029 -0.613 -1.588; O 1.626 -0.907 -2.511; C 0.098 1.950 -0.167; O 0.157 3.089 -0.264; C -1.069 -0.233 1.662; O -1.683 -0.307 2.617"}}, {"species": "Cr(CO)3⁺", "spin": "sextet", "⟨S²⟩_in_ωB97M-V": 8.76, "spins_relaxed": ["doublet", "quartet", "sextet"], "starts_relaxed": {"by the learned potential": 36, "by DFT": 13}, "in_ωB97X-D3(BJ)": {"parts": [{"part": "Cr", "count": 1, "Hirshfeld_charge_e": 0.48, "Hirshfeld_spin": 4.45}, {"part": "CO", "count": 3, "distances_Å": {"Cr–C": 2.179}, "Hirshfeld_charge_e": 0.17, "Hirshfeld_spin": 0.18}], "angles_degrees": {"C–Cr–C": [120]}, "zero_point_energy_eV": 0.58, "harmonic_wavenumbers_cm⁻¹": "37 42 48 228 232 232 241 270 272 280 294 294 2289 2289 2310", "atoms_Å": "Cr 0.000 0.000 0.000; C 0.963 -1.272 -1.484; O 1.456 -1.927 -2.244; C 0.081 2.167 -0.203; O 0.122 3.280 -0.308; C -1.045 -0.907 1.682; O -1.581 -1.376 2.544"}}, {"species": "Cr(CO)3⁻", "spin": "sextet", "⟨S²⟩_in_ωB97M-V": 8.84, "spins_relaxed": ["doublet", "quartet", "sextet"], "electronic_energies_of_other_low_spins_over_this_one_eV": {"quartet": {"ωB97M-V": 0.13, "PBE0-D3(BJ)": 0.17, "r²SCAN-D4": 0.14, "B2GP-PLYP-D3(BJ)": 0.47, "note": "This is a mixture of spins (⟨S²⟩ is 4.32 in ωB97M-V), so the pure quartet's gap may differ much."}, "doublet": {"ωB97M-V": 0.24, "PBE0-D3(BJ)": 0.26, "r²SCAN-D4": 0.0, "B2GP-PLYP-D3(BJ)": -0.01}}, "starts_relaxed": {"by the learned potential": 48, "by DFT": 19}, "in_ωB97X-D3(BJ)": {"parts": [{"part": "Cr", "count": 1, "Hirshfeld_charge_e": 0.02, "Hirshfeld_spin": 3.7}, {"part": "CO", "count": 2, "distances_Å": {"Cr–C": 1.932}, "Hirshfeld_charge_e": -0.35, "Hirshfeld_spin": 0.56}, {"part": "CO", "count": 1, "distances_Å": {"Cr–C": 1.913}, "Hirshfeld_charge_e": -0.33, "Hirshfeld_spin": 0.17}], "angles_degrees": {"C–Cr–C": [102, 103, 155]}, "zero_point_energy_eV": 0.603, "harmonic_wavenumbers_cm⁻¹": "35 65 68 323 358 364 382 383 427 466 519 524 1900 1916 1989", "atoms_Å": "Cr 0.000 0.000 0.000; C 1.019 -0.592 -1.531; O 1.637 -0.908 -2.464; C 0.040 1.901 -0.209; O 0.066 3.057 -0.339; C -1.032 -0.231 1.619; O -1.655 -0.330 2.596"}}], "notes_on_the_results": {"doubts": ["CCSD(T) is unsure, since its triples move it by 0.74 eV for e⁻ + Cr(CO)3 → Cr(CO)2⁺ + CO + 2 e⁻.", "The methods disagree on the spin of Cr(CO)3: the singlet is lower in r²SCAN-D4 and B2GP-PLYP-D3(BJ), by up to 1.17 eV. The relaxed Cr(CO)3 is taken as the quintet in every method.", "The quartet of Cr(CO)3⁻ lies too close to its sextet to be sure of its spin.", "In ωB97M-V, Cr(CO)2 is a mixture of spins (⟨S²⟩ is 6.55, against 6.00 for a pure quintet), and no energy is corrected for that.", "The methods disagree on the spin of Cr(CO)2⁻: the sextet is lower in PBE0-D3(BJ) and r²SCAN-D4, by up to 0.20 eV. The relaxed Cr(CO)2⁻ is taken as the quartet in every method.", "In ωB97M-V, Cr(CO)2⁻ is a mixture of spins (⟨S²⟩ is 5.26, against 3.75 for a pure quartet), and no energy is corrected for that."]}, "run_times": ["ωB97X-D3(BJ) relaxations of a neutral species, with its vibrations, and its single points in four functionals and with spin–orbit coupling, and its ions at that structure, its Hartree–Fock orbitals and its dipole in small fields, in PySCF (7 atoms): 2,280 s on 8 vCPUs (AMD EPYC).", "CCSD(T) in a quadruple-zeta basis, in PySCF, 12 runs (5 to 7 atoms): 439 to 3,462 s each on 16 vCPUs (AMD EPYC, Intel Xeon).", "search over the ions' shapes, conformers and spins, with the learned potential OrbMol-v2, 2 runs (5 to 7 atoms): 22 to 34 s each on 4 vCPUs (AMD EPYC, Intel Xeon).", "ωB97X-D3(BJ) relaxations of a cation, with its vibrations, and its single points in four functionals and with spin–orbit coupling, in PySCF (7 atoms): 648 s on 8 vCPUs (AMD EPYC).", "ωB97X-D3(BJ) relaxations of an anion, with its vibrations, and its single points in four functionals and with spin–orbit coupling, in PySCF (7 atoms): 2,560 s on 8 vCPUs (AMD EPYC).", "ωB97X-D3(BJ) relaxations of a neutral species, with its vibrations, and its single points in four functionals and with spin–orbit coupling, and its ions at that structure, its Hartree–Fock orbitals and its dipole in small fields, in PySCF, 2 runs (2 to 5 atoms): 21 to 1,344 s each on 4 vCPUs (AMD EPYC).", "ωB97X-D3(BJ) relaxations of a cation, with its vibrations, and its single points in four functionals and with spin–orbit coupling, in PySCF, 2 runs (2 to 5 atoms): 26 to 355 s each on 4 vCPUs (AMD EPYC).", "ωB97X-D3(BJ) relaxations of an anion, with its vibrations, and its single points in four functionals and with spin–orbit coupling, in PySCF (5 atoms): 1,077 s on 4 vCPUs (AMD EPYC).", "CCSD(T) in a quadruple-zeta basis, in PySCF, 2 runs (2 atoms): 7 to 11 s each on 4 vCPUs (AMD EPYC).", "ωB97X-D3(BJ) relaxations of an anion, in PySCF (2 atoms): 14 s on 4 vCPUs (AMD EPYC)."]}